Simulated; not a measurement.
{"formula": "BaCr(AsO4)2", "space_group": "C2/m", "property": "Bader charges", "method": {"name": "r²SCAN+U (U = 1 eV on Cr), with Bader's analysis of the density", "program": "our DFT code", "known_error": "In our tests on over 100 crystals, our DFT code's and VASP's mean charges of an element differed by 0.01 e in the median, and by about 0.3 e at most, in perchlorates, where our DFT code's match a calculation with all the electrons."}, "notes": ["Sites are numbered by element in the order of the structure's list, and are given only where an element's atoms differ by 0.05 e or more.", "A Bader charge is not an oxidation state: in a salt it's usually smaller, and in an alloy it also counts how the atoms share the space.", "Our own script averages the atoms' charges, and gives any maximum of the density on a bond between two like atoms of a non-metal or metalloid to those atoms.", "The remaining notes are on the crystal's structure and ground state.", "r²SCAN+U can choose the wrong magnetic order, or give one to a crystal that really has none."], "values": {"mean_charges_e": {"Ba": 1.71, "Cr": 2.17, "As": 2.83, "O": -1.19}, "charges_of_unlike_sites_e": {"O1": -1.09, "O2": -1.25, "O3": -1.21}, "mean_basin_volumes_Å3": {"Ba": 25.1, "Cr": 6.7, "As": 7.9, "O": 15.1}}, "structure": {"cell": {"a": 8.072, "b": 5.394, "c": 7.823, "beta": 95.4}, "sites": [["Ba", "2a", 0, 0, 0], ["Cr", "2c", 0, 0, 0.5], ["As", "4i", 0.3756, 0, 0.6987], ["O", "4i", 0.229, 0, 0.5268], ["O", "4i", 0.3147, 0, 0.8955], ["O", "8j", 0.0041, 0.2442, 0.3183]], "relaxed_in": "r²SCAN+U (U = 1 eV on Cr)", "starting_structure": "a calculated one, made by putting other elements into a structure from the Materials Project or the Crystallography Open Database and relaxing it with the learned potential PET-OMat"}, "ground_state": {"method": "r²SCAN+U", "program": "our DFT code", "energy_above_hull_meV_per_atom": 28, "magnetic_order": "antiferromagnetic"}, "notes_on_the_results": {"notes": ["The remaining notes are on the crystal's structure and ground state.", "In our tests on oxides of tetravalent or pentavalent Cr, so narrow a gap in r²SCAN with a U was typically a quarter of HSE06's. So it may be several times too narrow, though the only one that we could set against measurement was too wide."]}, "run_times": {"this_property": ["Our DFT code, r²SCAN+U single point with Bader charges (24 atoms, 120 k-points, spin-polarised): 47 s on 16 vCPUs (AMD EPYC)."]}}